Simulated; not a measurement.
{"formula": "Ca4PdAl3", "space_group": "Pmm2", "property": "plasma frequency and Fermi velocity", "method": {"name": "r²SCAN", "program": "The DFT code and BoltzTraP2 26.3.1", "known_error": "In our tests on 28 metals, its plasma frequencies missed the measured ones by 13% in the median and were mostly too high, most of all in the magnets Fe and FeSn, at 1.7 and 2.6 times the measured."}, "notes": ["BoltzTraP2 interpolated the bands from 1089 irreducible k-points. The sums over the Fermi surface are at 300 K, without spin–orbit coupling. The plasma frequency is Drude's, unscreened. All electrons are taken to have one mean free path λ, which isn't calculated. Correlations that make electrons heavier are left out."], "structure": {"cell": {"a": 4.244, "b": 4.437, "c": 11.487}, "sites": [["Ca", "1a", 0, 0, 0], ["Ca", "1b", 0, 0.5, 0.3039], ["Ca", "1c", 0.5, 0, 0.5174], ["Ca", "1d", 0.5, 0.5, 0.7984], ["Pd", "1a", 0, 0, 0.7058], ["Al", "1b", 0, 0.5, 0.6012], ["Al", "1c", 0.5, 0, 0.2192], ["Al", "1d", 0.5, 0.5, 0.0876]], "relaxed_in": "r²SCAN", "starting_structure": "a calculated one from the Alexandria database"}, "values": {"plasma_frequency_eV": 3.49, "rms_fermi_velocity_1e5_m_per_s": 4.79, "resistivity_times_mean_free_path_1e-16_ohm_m2": 21.3, "lowest_plasma_frequency_eV": 1.86, "highest_plasma_frequency_eV": 4.61, "resistivity_times_mean_free_path_along_best_axis_1e-16_ohm_m2": 13.5, "resistivity_times_mean_free_path_along_worst_axis_1e-16_ohm_m2": 51.3}, "ground_state": {"method": "r²SCAN", "program": "dft", "energy_above_hull_meV_per_atom": 72, "magnetic_order": "none"}, "notes_on_the_results": {"notes": ["The plasma frequency is 4.61 eV along a, 3.43 along b and 1.86 along c, with a root mean square of 3.49. On their own k-mesh, these sums have 0.55 states per eV and atom at the Fermi level.", "The resistivity times λ is 13.5 × 10⁻¹⁶ Ω m² along a, 21.1 along b and 51.3 along c, with a harmonic mean of 21.3."]}, "run_times": {"this_property": ["r²SCAN single point with band energies (8 atoms, 200 k-points, bands at 72 k-points): 46 s on 4 vCPUs (Intel Xeon).", "r²SCAN single point with band energies, 6 runs (8 atoms, 200 k-points): from 17 s (bands at 180 k-points) to 54 s (bands at 1,089 k-points) on 16 vCPUs (Intel Xeon), summing to 3.2 min.", "BoltzTraP2, band interpolation and Boltzmann transport, 4 runs (8 atoms, 7 bands): from 5 s (72 irreducible k-points) to 11 s (1,089 irreducible k-points) on 4 vCPUs (AMD EPYC), summing to 29 s.", "Together these used 57 vCPU-minutes."]}}